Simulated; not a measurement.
{"formula": "Fr2AgInBr6", "space_group": "Fm-3m", "property": "relaxed structure and formation energy", "method": {"name": "r²SCAN+rVV10", "program": "dft", "known_error": "On compounds with a large volume per atom in our tests, it missed measured formation enthalpies by 0.06 eV per atom and volumes by 1.7% on average."}, "notes": ["A learned potential took the relaxation's first steps, and DFT finished it. No distortion of lower symmetry was looked for, except any that an order of spins or orbitals brings, so the crystal may be unstable against one.", "The values with spin–orbit coupling rest on a further run, with no atom moved. All the others leave it out.", "The hull is built from a list of measured and predicted phases of these elements, in the same method. Most of those were relaxed by a learned potential and then loosely by DFT, which in a few left the potential's cell as it was.", "Our list of phases has no other structure of this formula, so none was compared.", "Nearly all the compounds of Fr from which the hull is built are copies of like elements' compounds, so a missing competing phase is likelier than usual.", "Francium has no stable isotope, so this crystal is radioactive.", "r²SCAN+rVV10 puts Cu's and Ag's filled d levels too high, so such a compound's gap is typically 1 to 2 eV too narrow, and can close."], "structure": {"cell": {"a": 11.006}, "sites": [["Fr", "8c", 0.25, 0.25, 0.25], ["Ag", "4a", 0, 0, 0], ["In", "4b", 0.5, 0.5, 0.5], ["Br", "24e", 0.2554, 0, 0]], "relaxed_in": "r²SCAN+rVV10", "before_relaxation": {"source": "a guess, made by putting other elements into another crystal's structure, with its cell estimated from like compounds, by learned potentials and a fit to DFT's volumes", "space_group": "Fm-3m", "cell": {"a": 11.17}, "sites": [["Fr", "8c", 0.25, 0.25, 0.25], ["Ag", "4a", 0, 0, 0], ["In", "4b", 0.5, 0.5, 0.5], ["Br", "24e", 0.2555, 0, 0]]}}, "values": {"formation_energy_eV_per_atom": -1.355, "energy_above_hull_meV_per_atom": 0, "band_gap_eV": 0.71, "gap_is_direct": true, "least_direct_gap_eV": 0.71, "density_g_per_cm3": 5.72, "volume_Å3_per_atom": 33.33, "magnetic_order": "none", "formation_energy_with_spin_orbit_eV_per_atom": -1.352, "band_gap_with_spin_orbit_eV": 0.68, "least_direct_gap_with_spin_orbit_eV": 0.68, "dimensions_of_bonding": 3, "is_polar": false, "nearest_neighbours_Å": {"In–Br": 2.69, "Ag–Br": 2.81, "Fr–Br": 3.89}, "neighbours": {"Fr": "12 Br at 3.89 Å [FrBr₁₂ cuboctahedron]", "Ag": "6 Br at 2.81 Å [AgBr₆ octahedron]", "In": "6 Br at 2.69 Å [InBr₆ octahedron]", "Br": "1 In at 2.69 Å, 1 Ag at 2.81 Å (In–Br–Ag 180°) and 4 Fr at 3.89 Å"}, "lowest_mixture_of_other_formulas": [{"formula": "Fr3In2Br9", "space_group": "R-3c", "share_of_atoms": 0.7, "formation_energy_eV_per_atom": -1.51, "structure_is_by_analogy": true}, {"formula": "FrAgBr2", "space_group": "Cmcm", "share_of_atoms": 0.2, "formation_energy_eV_per_atom": -1.225, "structure_is_by_analogy": true}, {"formula": "AgBr", "space_group": "Fm-3m", "share_of_atoms": 0.1, "formation_energy_eV_per_atom": -0.436, "structure_is_from": "the Materials Project"}], "energy_above_that_mixture_meV_per_atom": -10}, "notes_on_the_results": {"notes": ["Through its 6 Br, Ag shares corners with 6 In. Through its 6 Br, In shares corners with 6 Ag. That count leaves out Fr.", "The formation energy is relative to bcc Fr (a calculated form, as the solid has never been made), fcc Ag, fcc In and solid Br₂.", "The relaxed crystal is itself among the listed phases, one built by analogy with a form of Cs₂AgInBr₆.", "No moments survive from a start with parallel spins.", "The band gap is direct, at Γ."]}, "run_times": {"relaxation_and_ground_state": ["The learned potential PET-MAD, first guess at the structure, which DFT may not use (10 atoms): 13 s on 4 vCPUs (Intel Xeon).", "r²SCAN+rVV10 single point, 4 runs (10 atoms): from 19 s (128 k-points) to 35 s (4×4×4 k-mesh) on 4 vCPUs (Intel Xeon), summing to 2.0 min.", "r²SCAN+rVV10 relaxation (10 atoms, 4×4×4 k-mesh, 5 steps): 63 s on 4 vCPUs (Intel Xeon).", "r²SCAN+rVV10 single point with band energies, 2 runs (10 atoms, 4×4×4 k-mesh): 17 s (bands at 2 k-points) and 23 s (bands at 32 k-points) on 4 vCPUs (Intel Xeon).", "r²SCAN+rVV10+SOC single point with band energies (10 atoms, 4×4×4 k-mesh, bands at 5 k-points): 17 s on 16 vCPUs (AMD EPYC).", "Together these used 20 vCPU-minutes."]}}